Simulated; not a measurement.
{"formula": "Cd2ZnO3", "space_group": "Imm2", "property": "Pockels effect", "method": {"name": "r²SCAN perturbation theory for χ⁽²⁾, the Raman tensors, the Born charges and the vibrations at Γ, in a clamped cell at 0 K and at low optical frequency", "program": "The DFT code, with our own scripts for combining those by Veithen, Gonze and Ghosez's formula", "known_error": "The error of these figures isn't known, since our tests against measurement counted no such run."}, "notes": ["r²SCAN can make the gap of an oxide of Zn far too narrow and the electrons' response too large, as in our tests it made ZnO's d₃₃ three times what Zu et al. (arXiv:2304.14532) measured.", "The remaining notes are on the crystal's structure and ground state.", "The gap of an oxide of Zn, Cd, In or tetravalent Sn in r²SCAN is often half the real one."], "caution": "Some of these results are doubtful; see the notes after them.", "values": {"largest_r_pm_per_V": null, "largest_n3r_pm_per_V": null, "largest_n3r_over_the_permittivity_along_the_field_pm_per_V": null}, "structure": {"cell": {"a": 3.42, "b": 10.414, "c": 4.924}, "sites": [["Cd", "4d", 0, 0.3369, 0], ["Zn", "2a", 0, 0, 0.0044], ["O", "2b", 0, 0.5, 0.7157], ["O", "4d", 0, 0.1548, 0.7773]], "relaxed_in": "r²SCAN", "starting_structure": "a calculated one from the Alexandria database"}, "ground_state": {"method": "r²SCAN", "program": "dft", "energy_above_hull_meV_per_atom": 77, "magnetic_order": "none"}, "notes_on_the_results": {"notes": ["This run failed a check, so its figures are only in these notes, as calculated, and aren't given as values. In r²SCAN the gap is only 0.23 eV, under our limit of 0.3 eV, below which a response of third order may be far off. In r²SCAN the least direct gap is only 0.23 eV, under our limit of 0.7 eV, below which a response of third order depends strongly on the gap, and may not be converged. In r²SCAN the least direct gap is only 0.23 eV, under our limit of 0.3 eV, below which the response to a field may not be converged.", "The electrons' response keeps r²SCAN's own gap, which is about 0.2 eV on its k-mesh, though a mesh can miss the band edges. The cell is clamped, as above its acoustic resonances, so the part that a piezoelectric strain adds is left out.", "r in pm/V, with its electrons' and its ions' parts in brackets, and x, y and z along a, b and c: r₂₃ = −16.5 (−19.2, +2.75), r₄₂ = −16.5 (−20.2, +3.74), r₁₃ = +9.77 (+15.7, −5.93), r₅₁ = +9.22 (+15.6, −6.37), r₃₃ = −7.52 (−5.88, −1.64), and symmetry gives the rest.", "The largest coefficient for any polarisation of the light and direction of the field is 20.7 pm/V, for light polarised at θ = 51° from z and φ = 90° from x, and a field at θ = 51° from z and φ = 90° from x. The clamped permittivity along that field is 12.8.", "Of that coefficient, taken as positive, the electrons give +24.1 pm/V and the ions −3.48. The ions' largest parts come from the vibrations at 359 cm⁻¹ (−2.43 pm/V, with its kinetic energy 84% on O) and 516 cm⁻¹ (−0.38 pm/V, with 98% on O).", "The electrons' refractive index n at low frequency is 2.704 for light polarised along a, 2.779 along b and 2.713 along c. A field E changes the refractive index n by −n³rE/2.", "The product n³r reaches 432 pm/V, for about the same light and field as r.", "The ratio of n³r to the clamped permittivity along the field reaches 33.6 pm/V, for about the same light and field as r."]}, "run_times": {"this_property": ["r²SCAN DFPT Raman tensors and χ⁽²⁾ with their ground state (6 atoms, 7×7×7 k-mesh, 13×13×13 k-mesh for the density and further k-points of its own for the field's response): 4.2 min on 16 vCPUs (AMD EPYC).", "r²SCAN DFPT Γ-point phonons, permittivity and Born charges with their ground state (6 atoms, 480 k-points, 2,592-point k-mesh for the density and further k-points of its own for the field's response): 74 s on 16 vCPUs (AMD EPYC).", "Together these used 86 vCPU-minutes."]}}